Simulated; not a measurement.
{"formula": "Rb2TcI4Br2", "space_group": "C2/m", "property": "refractive index and optical absorption", "method": {"name": "r²SCAN+rVV10 by independent particles, moved to HSE06's gap, without excitons, local fields, phonons or spin–orbit coupling", "program": "dft", "known_error": "We have no test on magnets, and in our tests on 54 other crystals with direct gaps over 1.2 eV, it missed the refractive index measured below the gap by 3% on average."}, "notes": ["In a magnet one shift for all transitions is crude, and those within an ion's own shell, which colour many such crystals, are missing. If p, d or f levels of I form a band edge, spin–orbit coupling mixes them, which can brighten a weak or forbidden transition, though not one that parity forbids, and can shrink the spread between polarisations.", "Spin–orbit coupling, which is left out, may change the gap and this spectrum.", "The onsets share the error of HSE06's gap. In our one test on a magnet of a 4d or 5d metal HSE06's gap was about 2 eV wider than the measured one, and in 44 magnetic insulators of 3d metals it missed by 0.7 eV on average.", "The remaining notes are on the crystal's structure and ground state.", "Without a U, the gap in r²SCAN+rVV10 of a compound with moments on an open d shell can be several times too narrow.", "r²SCAN+rVV10 can choose the wrong magnetic order, or give one to a crystal that really has none."], "caution": "Some of these results are doubtful; see the notes after them.", "values": {"refractive_index_at_long_wavelengths": 2.24, "electronic_permittivity": 5.01, "refractive_index_at_589_nm": 2.64, "refractive_index_at_589_nm_by_polarisation": {"at 11° from a": 2.41, "along b": 2.71, "at 54° from c": 2.78}, "birefringence_at_long_wavelengths": 0.153, "birefringence_at_589_nm": 0.369, "abbe_number": null, "onset_of_direct_absorption_at_1_per_μm_eV": 2.29, "onset_above_band_gap_eV": 0.33, "onset_of_direct_absorption_at_10_per_μm_eV": 2.39, "direct_absorption_at_589_nm_per_μm": 0.043, "efficiency_of_an_ideal_solar_cell_0.5_μm_thick_by_direct_absorption_percent": 15.1}, "structure": {"cell": {"a": 10.383, "b": 11.42, "c": 7.629, "beta": 133.05}, "sites": [["Rb", "4h", 0, 0.2273, 0.5], ["Tc", "2a", 0, 0, 0], ["I", "4g", 0, 0.2408, 0], ["I", "4i", 0.2822, 0, 0.4872], ["Br", "4i", 0.2077, 0, 0.9355]], "relaxed_in": "r²SCAN+rVV10", "starting_structure": "a calculated one from the Alexandria database"}, "ground_state": {"method": "r²SCAN+rVV10", "program": "dft", "energy_above_hull_meV_per_atom": 2, "magnetic_order": "antiferromagnetic"}, "notes_on_the_results": {"notes": ["Every transition is moved up by 0.71 eV, which makes the least direct gap 1.96 eV, as in HSE06. That is also its band gap.", "The transition across r²SCAN+rVV10's least direct gap is forbidden or nearly so: its Kane energy 2|p|²/m is under 0.01 eV. The first transition at that point whose mean Kane energy is 1 eV or more lies 1.14 eV higher.", "Direct absorption that is under 1 per μm, but can still matter in a thick piece, begins at the least direct gap of 1.96 eV.", "Some polarisation reaches 1 per μm at 2.24 eV, and at 2.33 eV all of them do, a spread of 0.08 eV. The first polarisation lies nearly perpendicular to the ab plane and the last at 12° from a, 85° apart.", "Up to 9 eV, the mean ε₂, smoothed by 0.1 eV, has 6 peaks, of which the lowest in energy and the most prominent are 4.3 at 2.6 eV, 4.6 at 3.2 eV, 4.1 at 3.9 eV and 2.8 at 5.3 eV.", "Light of 589 nm lies above the direct gap, so the index there is the real part of a complex one, which we haven't tested and which can change fast with the wavelength. The mean index rises by 0.2889 from 656 to 486 nm, for an Abbe number of 5.7, which doesn't count, since the crystal absorbs at or near those wavelengths.", "Sunlight (AM1.5G) offers 15.5 mA/cm² above the band gap of 1.96 eV, of which a film 500 nm thick on a mirror, with no reflection at its front, absorbs 9.9. With only the radiative loss of a perfect absorber with that gap, a film's efficiency would be 15.1%."]}, "run_times": {"this_property": ["HSE06 single point with band energies (18 atoms, 12 k-points, bands at 8 k-points, spin-polarised): 65 s on 32 vCPUs (Intel Xeon).", "r²SCAN+rVV10 single point with independent-particle optics (18 atoms, 64 k-points, 237 bands, k·p interpolation between the k-points, spin-polarised): 4.5 min on 16 vCPUs (Intel Xeon).", "r²SCAN+rVV10 single point with independent-particle optics (18 atoms, 64 k-points, 1 k-point for the optics, 41 empty bands, spin-polarised): 43 s on 16 vCPUs (AMD EPYC).", "Together these used 2.0 vCPU-hours."]}}